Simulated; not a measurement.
{"formula": "Sc5As3", "space_group": "P6_3/mcm", "property": "magnetic ground state among collinear orders", "method": {"name": "r²SCAN", "program": "dft", "known_error": "On metals with no moment on V to Ni or in an f shell in our tests, it told rightly whether a magnet has a net moment or is an antiferromagnet in 4 of 7, gave moments to 7 of 18 that have no magnetic order, and made weak magnets' moments several times too large. Its competing phases and elements may have used any of our builds. Put on one zero, their energies agreed within 0.13 meV per atom in nine of ten, but about one magnetic run in fifty ended in another state."}, "notes": ["The moments are spins alone, and a site's is that within a sphere whose radius is about 0.4 of its atom's shortest bond.", "A label such as Sc1 counts that element's sites, in the structure's order."], "caution": "Some of these results are doubtful; see the notes after them.", "structure": {"cell": {"a": 7.942, "c": 5.678}, "sites": [["Sc", "4d", "1/3", "2/3", 0], ["Sc", "6g", 0.2498, 0, 0.25], ["As", "6g", 0.6159, 0, 0.25]], "relaxed_in": "r²SCAN", "starting_structure": "a calculated one from the Alexandria database"}, "values": {"magnetic_order": "antiferromagnetic", "kind_of_order_is_decided_in_this_method": false, "net_moment_μB_per_formula_unit": 0.0, "site_moments_μB": {"Sc1": [0.26, -0.26]}, "list_of_orders": [{"order": "the ground state's order (spins opposed in all of the Sc1–Sc1 pairs at 4.59 Å)", "energy_meV_per_magnetic_atom": -2.2}, {"order": "parallel spins", "energy_meV_per_magnetic_atom": 0}, {"order": "spins opposed in 1/3 of the Sc1–Sc1 pairs at 4.59 Å", "energy_meV_per_magnetic_atom": 0.8}, {"order": "spins opposed in 2/3 of the Sc1–Sc1 pairs at 4.59 Å", "energy_meV_per_magnetic_atom": 1.4}]}, "ground_state": {"method": "r²SCAN", "program": "dft", "energy_above_hull_meV_per_atom": 11}, "notes_on_the_results": {"notes": ["By their coarse meshes of k-points, the list's energies can be several meV off.", "The crystal lies 11 meV per atom above another structure of this formula, one from the Materials Project in space group Pnma.", "The magnetic order is undecided, since the lowest states are too close to rank with confidence. One of them has a net moment of 1.1 μB per formula unit, and the values are for another. Spins are parallel out to 2.84 Å, and opposed in all of the Sc1–Sc1 pairs at 4.59 Å and in all at 5.39 Å. The spins form alternating (100) layers, 2.3 to 4.6 Å apart. DFT often gives a metal weak moments that the real one lacks, so this one's may not be real.", "This is the lowest state found from 14 collinear starts. The list's distances and energies, per magnetic atom, are from rougher runs with fewer k-points, on the structure relaxed from parallel spins. With the two compared states relaxed and with the full k-points, this state lies 0.2 meV per magnetic atom below parallel spins. The list leaves out the state without moments, which lies at +22. The atoms that count as magnetic here are 2/5 of the Sc."]}}